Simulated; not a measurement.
{"formula": "Y3InO", "space_group": "I4/mmm", "property": "relaxed structure and formation energy", "method": {"name": "r²SCAN", "program": "dft", "known_error": "On compounds other than oxides and halides in our tests, it missed measured formation enthalpies by 0.06 eV per atom and volumes by 1.6% on average. Its competing phases and elements may have used any of our builds. Put on one zero, their energies agreed within 0.13 meV per atom in nine of ten, but about one magnetic run in fifty ended in another state."}, "notes": ["A learned potential took the relaxation's first steps, and DFT finished it. No distortion of lower symmetry was looked for, except any that an order of spins or orbitals brings, so the crystal may be unstable against one.", "The hull is built from a list of measured and predicted phases of these elements, in the same method. Most of those were relaxed by a learned potential and then loosely by DFT, which in a few left the potential's cell as it was.", "In our tests the cohesive energies of 22 transition metals missed by 0.4 eV per atom on average, and a compound carries its elements' errors in proportion.", "The states at the Fermi level are averaged over about 0.1 eV.", "A label such as Y1 counts that element's sites, in the structure's order.", "The formation energy is relative to hcp Y (ferromagnetic in r²SCAN, unlike the real metal; the moments lower that metal by about 40 meV per Y atom), tetragonal In and O₂ molecules."], "caution": "Some of these results are doubtful; see the notes after them.", "values": {"formation_energy_eV_per_atom": -1.523, "energy_above_hull_meV_per_atom": 64, "cohesive_energy_eV_per_atom": 5.04, "band_gap_eV": 0.0, "states_at_fermi_level_per_eV_per_atom": 0.55, "unenhanced_sommerfeld_coefficient_mJ_per_K2_per_mol_of_atoms": 1.29, "density_g_per_cm3": 5.65, "volume_Å3_per_atom": 23.35, "magnetic_order": "ferromagnetic", "kind_of_order_is_decided_in_this_method": false, "net_moment_μB_per_formula_unit": 0.71, "dimensions_of_bonding": 3, "is_polar": false, "nearest_neighbours_Å": {"Y–O": 2.22, "Y–Y": 3.26, "Y–In": 3.27}, "neighbours": {"Y1": "8 Y (4 at 3.26 and 4 at 3.58 Å) and 4 In at 3.43 Å [cuboctahedron]", "Y2": "4 O at 2.37 Å, 8 Y (4 at 3.26 and 4 at 3.60 Å) and 4 In at 3.75 Å", "Y3": "1 O at 2.22 Å, 4 In at 3.27 Å and 8 Y (4 at 3.58 and 4 at 3.60 Å)", "In": "12 Y (4 at 3.27, 4 at 3.43 and 4 at 3.75 Å)", "O": "5 Y (1 at 2.22 and 4 at 2.37 Å) [OY₅ square pyramid]"}, "lowest_mixture_of_other_formulas": [{"formula": "Y2In", "space_group": "P6_3/mmc", "share_of_atoms": 0.6, "formation_energy_eV_per_atom": -0.495, "structure_is_from": "the Materials Project"}, {"formula": "Y2O3", "space_group": "Ia-3", "share_of_atoms": 0.333, "formation_energy_eV_per_atom": -3.871, "structure_is_from": "the Materials Project"}, {"formula": "Y", "share_of_atoms": 0.067}], "energy_above_that_mixture_meV_per_atom": 64}, "structure": {"cell": {"a": 4.609, "c": 21.981}, "sites": [["Y", "4c", 0, 0.5, 0], ["Y", "4d", 0, 0.5, 0.25], ["Y", "4e", 0, 0, 0.1245], ["In", "4e", 0, 0, 0.3847], ["O", "4e", 0, 0, 0.2256]], "relaxed_in": "r²SCAN", "before_relaxation": {"source": "a calculated one from the Alexandria database", "space_group": "I4/mmm", "cell": {"a": 4.627, "c": 22.039}, "sites": [["Y", "4c", 0, 0.5, 0], ["Y", "4d", 0, 0.5, 0.25], ["Y", "4e", 0, 0, 0.1235], ["In", "4e", 0, 0, 0.3852], ["O", "4e", 0, 0, 0.2251]]}}, "notes_on_the_results": {"notes": ["Through its 4 O, Y2 shares edges with 4 Y, and corners with 8 Y (Y–O–Y 103 to 154°). Through its 1 O, Y3 shares corners with 4 Y (Y–O–Y 103°). That count leaves out In.", "Another structure of this formula, one built by analogy with a form of Pr₃InO, in space group Pm-3m, lies 50 meV per atom below the crystal. That structure has a formation energy of −1.573 eV per atom and 21.7 Å³ per atom, and is listed with 5 atoms in its primitive cell. On its own mesh of k-points, that structure's gap is zero in r²SCAN.", "The magnetic order is undecided, since the lowest states are too close to rank with confidence. DFT often gives a metal weak moments that the real one lacks, so this one's may not be real."]}, "run_times": {"relaxation_and_ground_state": ["The learned potential PET-MAD, first guess at the structure, which DFT may not use (10 atoms): 13 s on 4 vCPUs (AMD EPYC).", "r²SCAN single point, 8 runs: from 6 s (10 atoms, 128 k-points, light settings) to 53 s (20 atoms, 64 k-points, spin-polarised, light settings) on 4 vCPUs, summing to 2.5 min.", "r²SCAN single point, 7 runs (spin-polarised): from 12 s (10 atoms, 512 k-points) to 1.9 min (40 atoms, 50 k-points, light settings) on 16 vCPUs, summing to 7.2 min.", "r²SCAN relaxation (10 atoms, 243 k-points, spin-polarised, 5 steps): 14 s on 16 vCPUs (AMD EPYC).", "r²SCAN single point (20 atoms, 64 k-points, spin-polarised, light settings): 75 s on 16 vCPUs (AMD EPYC).", "r²SCAN single point with band energies (10 atoms, 512 k-points, bands at 127 k-points, spin-polarised): 25 s on 16 vCPUs (AMD EPYC).", "Together these used 2.6 vCPU-hours."]}}